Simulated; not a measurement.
{"molecule": "NiI(NH2)", "what": "How amidoiodonickel ionises, takes up an electron and breaks into ions, in the gas", "formula": "H2INNi", "ligands": {"NH2": "amido"}, "about": "Each species is calculated as one molecule in vacuum, in its lowest form found. Molecules are chosen to fill series, and some have never been made.", "series": ["The ions of Ni(NH2)X, in the gas", "The ions of NiIX, in the gas", "The ions of NiI₂₋ₙ(NH2)ₙ, in the gas", "Ions by the loss of X from Ni(NH2)X, in the gas", "Ions by the loss of I from NiIX, in the gas", "Ions by the loss of NH2 from Ni(NH2)X, in the gas", "Ions by the loss of X from NiIX, in the gas"], "method": {"program": "PySCF 2.15.1, with density fitting. Our own code converges most of its orbitals, by direct minimisation, moves the atoms, and does some of its sums in a faster order.", "structures": "Relaxed in ωB97X-D3(BJ) and def2-TZVP (def2-SVP on C and H past 12 atoms), with core potentials beyond Kr, and with diffuse s and p functions for an anion. Differences of its forces gave the harmonic vibrations. Hirshfeld's charges and spins rest on spherical, spin-restricted Hartree–Fock atoms in their ground configurations, with fractional fillings.", "search": "A neutral's shapes, conformers and spins were searched with the learned potential OrbMol-v2, and then with DFT. Each ion was relaxed in its likely spins, first in def2-SVP, from the neutral's structure, from forms that the potential proposed and, with up to 8 atoms, from stretched and bent ones. It's the lowest form that any start reached, even if its bonds changed. Other isomers weren't searched for, and may lie lower.", "energies": "Differences of single points on those structures, with all electrons and scalar relativity (X2C), in x2c-TZVPPall with diffuse s, p and d functions (on H, x2c-TZVPall with a diffuse s). Each electronic state is the lowest found in ωB97X-D3(BJ), and the other methods start from it. Open shells are unrestricted, and so is a singlet where that was found to lower it. The main method is ωB97M-V, whose VV10 term is added after convergence, and B2GP-PLYP is a double hybrid. Each species has the spin that is lowest in ωB97M-V, unless all three other functionals put another lower. PBE0, and r²SCAN more so, tend to spread a hole or an extra electron too widely, which makes such ions too stable. An anion counts only if it holds its electron, in ωB97M-V and at its own structure, since the energy of one that doesn't depends on the basis.", "CCSD(T)": "On BHandHLYP's determinant of the same state, in x2c-QZVPPall with diffuse s to f functions (on H, x2c-TZVPPall with diffuse s and p). The empty orbitals are cut to the natural ones with fillings over about 10⁻⁴, and MP2 adds the rest. The valence is correlated, with the outer core of groups 1 to 12 and the filled d shell of groups 13 and 14. It isn't extrapolated to a complete basis.", "shared_terms": "Every method's value includes the same spin–orbit shift, from two-component X2C with Boettger's screening, in a split-valence basis, with 30% exact and 70% non-collinear Slater exchange, whose spin part is scaled where a transition metal's spin would otherwise change. In tests that scaling itself lowered a state by up to 0.14 eV (2% of an ionisation energy), and which states had it isn't recorded. The shift can also miss much of a degenerate level's lowering, which matters most in small radicals of heavy metals. Adiabatic values and thresholds are for 0 K, with the same unscaled zero-point energies. Vertical ones have none. An affinity is positive where the anion lies below the neutral.", "neutrals_whose_search_was_refined_in_PBE0-D3(BJ)_in_dft": ["NiI(NH2)", "NiI", "NH2"]}, "checks_against_measurements": ["On 24 measured vertical ionisation energies of transition metals' compounds (d⁰ and d¹⁰ halides and oxides, metallocenes and two carbonyls), ωB97M-V is off by a mean of 0.22 eV (2.3%), which passes the limit of 5% that was set beforehand, as do its trends. It had no case like this one, so this counts as unchecked.", "On 23 measured adiabatic ionisation energies of transition metals' compounds (small oxides, carbonyls, Cp compounds and three monofluorides), ωB97M-V is off by a mean of 0.22 eV (2.9%), which passes the limit of 5% that was set beforehand, as do its trends. It had no case like this one, so this counts as unchecked.", "On 36 measured adiabatic electron affinities of transition metals' compounds (mostly oxides and carbonyls, with only two halides), ωB97M-V is off by a mean of 0.20 eV (9.8%), which passes the limit of 12% that was set beforehand, as do its trends. It had no case like this one, so this counts as unchecked.", "On 14 measured vertical detachment energies (two thirds of them of metal halides' closed-shell anions), ωB97M-V is off by a mean of 0.13 eV (2.7%), but that is too few to judge. It gave no value for 1 more. Its mean signed error is -2.0%, and its largest is 0.22 eV. Its differences between related molecules are 17% off, and 5 of the 5 that are clearly not zero have the right sign. The other methods' mean errors are PBE0-D3(BJ) 11.1% on 14, r²SCAN-D4 15.0% on 14, B2GP-PLYP-D3(BJ) 5.4% on 14, CCSD(T) 1.2% on 14.", "On 16 measured thresholds of dissociative ionisation (of halomethanes, three hydrides and three carbonyls), ωB97M-V is off by a mean of 0.25 eV (2.1%), which passes the limit of 3% that was set beforehand, as do its trends. It had no case like this one, so this counts as unchecked.", "Vertical affinities and the other thresholds have no check of their own."], "check_of_the_search": "120 of these molecules, of up to 25 atoms, were drawn at random and calculated again from other starts, with twice the search. Of 63 main-group ones, 59 kept their ionisation energies and adiabatic affinity within 0.05 eV (about 0.5% of an ionisation energy), and in 1 a value changed by over 0.2 eV or only one search found the ion. Of 57 with a transition metal, 54 kept their ionisation energies and adiabatic affinity within 0.05 eV (about 0.5% of an ionisation energy), and in none a value changed by over 0.2 eV or only one search found the ion.", "check_in_a_second_code": "Psi4 1.11 repeated ωB97M-V's single points for 56 small molecules drawn at random, from its own first guess and with no search for the electronic state. Of 99 adiabatic ionisation energies and affinities, 88 agree within 0.02 eV (about 0.2% of an ionisation energy, or 1% of an affinity), and 9 differ by over 0.1 eV. In 8 of those Psi4's total energies are the higher, as they would be if it stopped in a higher state. The median difference is 0.3 meV. ", "doubts": ["ωB97X-D3(BJ)'s bonds from iodine to heavy atoms are often 1 to 2% shorter than PBE0-D3(BJ)'s, and probably too short and stiff. We estimate that this lowers every method's vertical affinity and detachment energy by about 0.05 eV for each iodine, and by up to 0.3 eV (10 to 17%) in SnI4.", "Some of these results are doubtful; see the notes after them."], "ionisation": {"vertical_ionisation_energy": {"eV": {"ωB97M-V": 8.98, "PBE0-D3(BJ)": 8.93, "r²SCAN-D4": 8.72, "B2GP-PLYP-D3(BJ)": 9.11, "CCSD(T)": 9.0}, "agreement": "They agree on its sign, and span 0.39 eV (4% of ωB97M-V's).", "of_which_eV": {"spin–orbit": -0.24}}, "adiabatic_ionisation_energy": {"the_ion_is": "rearranged", "eV": {"ωB97M-V": 9.0, "PBE0-D3(BJ)": 9.16, "r²SCAN-D4": 9.62, "B2GP-PLYP-D3(BJ)": 8.6, "CCSD(T)": 9.0}, "agreement": "They agree on its sign, and span 1.02 eV (11% of ωB97M-V's).", "of_which_eV": {"zero-point": 0.08, "spin–orbit": -0.03}}, "the_ion's_relaxation_from_the_neutral's_structure_in_ωB97M-V_eV": -0.27, "the_orbital_that_is_emptied_in_ωB97M-V": {"percent_on": {"I 5p": 93, "Ni 3d": 6}, "rms_radius_Å": 1.6, "without_that_electron_it_is_a": "quartet"}, "notes": ["NiI(NH2)⁺ has 1 new I–N contact at a bonding distance (2.08 Å).", "A spectrum is unlikely to show the adiabatic value, since that form is so unlike the neutral, and a barrier may lie between them."]}, "attachment": {"vertical_electron_affinity": {"eV": {"ωB97M-V": 2.16, "PBE0-D3(BJ)": 2.02, "r²SCAN-D4": 1.97, "B2GP-PLYP-D3(BJ)": 2.72, "CCSD(T)": 2.36}, "agreement": "They agree on its sign, and span 0.75 eV (35% of ωB97M-V's).", "of_which_eV": {"spin–orbit": -0.02}}, "adiabatic_electron_affinity": {"eV": {"ωB97M-V": 2.22, "PBE0-D3(BJ)": 2.07, "r²SCAN-D4": 1.99, "B2GP-PLYP-D3(BJ)": 2.77, "CCSD(T)": 2.39}, "agreement": "They agree on its sign, and span 0.78 eV (35% of ωB97M-V's).", "of_which_eV": {"zero-point": 0.04, "spin–orbit": -0.01}}, "anion's_vertical_detachment_energy": {"eV": {"ωB97M-V": 2.24, "PBE0-D3(BJ)": 2.09, "r²SCAN-D4": 2.01, "B2GP-PLYP-D3(BJ)": 2.79, "CCSD(T)": 2.43}, "agreement": "They agree on its sign, and span 0.78 eV (35% of ωB97M-V's).", "of_which_eV": {"spin–orbit": -0.01}}, "the_ion's_relaxation_from_the_neutral's_structure_in_ωB97M-V_eV": -0.02, "the_extra_electron's_orbital_in_the_relaxed_anion_in_ωB97M-V": {"percent_on": {"Ni 3d": 85, "Ni 4s": 12}, "rms_radius_Å": 1.0, "without_that_electron_it_is_a": "triplet"}}, "breaking": {"a_threshold_is": "The least energy that an electron has to bring, for two parts at rest in their lowest forms. An ion can appear later than that, since no barrier or rate of breaking is calculated, and attachment happens only at the molecule's resonances, which aren't calculated either. A negative threshold means that the step gives out energy. To break a bond into neutrals or an ion pair, an electron usually has to excite the molecule first, which can take several eV more than the energy given. Only the breaks that are listed were calculated, and another, such as one within a ligand or the loss of H2 or HX, may need less.", "breaks": [{"parts": [{"species": "Ni(NH2)", "name": "amidonickel", "spins": {"Ni(NH2)": "doublet", "Ni(NH2)⁺": "triplet", "Ni(NH2)⁻": "triplet"}, "in_ωB97M-V_eV": {"adiabatic ionisation energy": 7.58, "adiabatic electron affinity": 0.69}}, {"species": "I", "name": "iodine atom", "spins": {"I": "doublet", "I⁺": "triplet", "I⁻": "singlet"}, "in_ωB97M-V_eV": {"adiabatic ionisation energy": 10.32, "adiabatic electron affinity": 2.92}}], "thresholds": [{"bond dissociation energy at 0 K": "NiI(NH2) → Ni(NH2) + I", "eV": {"ωB97M-V": 2.9, "PBE0-D3(BJ)": 3.11, "r²SCAN-D4": 3.23, "B2GP-PLYP-D3(BJ)": 3.46, "CCSD(T)": 2.94}, "agreement": "They agree on its sign, and span 0.56 eV (19% of ωB97M-V's).", "of_which_eV": {"zero-point": -0.05, "spin–orbit": -0.28}}, {"dissociative ionisation": "e⁻ + NiI(NH2) → Ni(NH2)⁺ + I + 2 e⁻", "eV": {"ωB97M-V": 10.48, "PBE0-D3(BJ)": 10.61, "r²SCAN-D4": 10.82, "B2GP-PLYP-D3(BJ)": 10.11, "CCSD(T)": 10.57}, "agreement": "They agree on its sign, and span 0.71 eV (7% of ωB97M-V's).", "of_which_eV": {"zero-point": -0.03, "spin–orbit": -0.29}, "dissociation_energy_of_NiI(NH2)⁺_into_these_in_ωB97M-V_eV": 1.48}, {"dissociative ionisation": "e⁻ + NiI(NH2) → Ni(NH2) + I⁺ + 2 e⁻", "eV": {"ωB97M-V": 13.23, "PBE0-D3(BJ)": 13.47, "r²SCAN-D4": 13.61, "B2GP-PLYP-D3(BJ)": 13.73, "CCSD(T)": 13.2}, "agreement": "They agree on its sign, and span 0.53 eV (4% of ωB97M-V's).", "of_which_eV": {"zero-point": -0.05, "spin–orbit": -0.49}, "dissociation_energy_of_NiI(NH2)⁺_into_these_in_ωB97M-V_eV": 4.22}, {"dissociative attachment": "e⁻ + NiI(NH2) → Ni(NH2)⁻ + I", "eV": {"ωB97M-V": 2.21, "PBE0-D3(BJ)": 2.32, "r²SCAN-D4": 2.4, "B2GP-PLYP-D3(BJ)": 2.41, "CCSD(T)": 2.25}, "agreement": "They agree on its sign, and span 0.20 eV (9% of ωB97M-V's).", "of_which_eV": {"zero-point": -0.07, "spin–orbit": -0.29}, "dissociation_energy_of_NiI(NH2)⁻_into_these_in_ωB97M-V_eV": 4.43}, {"dissociative attachment": "e⁻ + NiI(NH2) → Ni(NH2) + I⁻", "eV": {"ωB97M-V": -0.02, "PBE0-D3(BJ)": 0.14, "r²SCAN-D4": 0.23, "B2GP-PLYP-D3(BJ)": 0.55, "CCSD(T)": 0.0}, "agreement": "They leave its sign open, as one is within 0.05 eV of zero, and span 0.57 eV.", "of_which_eV": {"zero-point": -0.05, "spin–orbit": 0.03}, "dissociation_energy_of_NiI(NH2)⁻_into_these_in_ωB97M-V_eV": 2.2}, {"ion pair": "e⁻ + NiI(NH2) → Ni(NH2)⁺ + I⁻ + e⁻", "eV": {"ωB97M-V": 7.55, "PBE0-D3(BJ)": 7.64, "r²SCAN-D4": 7.81, "B2GP-PLYP-D3(BJ)": 7.2, "CCSD(T)": 7.63}, "agreement": "They agree on its sign, and span 0.61 eV (8% of ωB97M-V's).", "of_which_eV": {"zero-point": -0.03, "spin–orbit": 0.02}}]}, {"parts": [{"species": "NiI", "name": "nickel monoiodide", "spins": {"NiI": "doublet", "NiI⁺": "triplet", "NiI⁻": "triplet"}, "in_ωB97M-V_eV": {"adiabatic ionisation energy": 8.59, "adiabatic electron affinity": 1.36}}, {"species": "NH2", "name": "amino radical", "spins": {"NH2": "doublet", "NH2⁺": "triplet", "NH2⁻": "singlet"}, "in_ωB97M-V_eV": {"adiabatic ionisation energy": 11.11, "adiabatic electron affinity": 0.67}}], "thresholds": [{"bond dissociation energy at 0 K": "NiI(NH2) → NiI + NH2", "eV": {"ωB97M-V": 2.79, "PBE0-D3(BJ)": 2.9, "r²SCAN-D4": 3.22, "B2GP-PLYP-D3(BJ)": 2.33, "CCSD(T)": 2.94}, "agreement": "They agree on its sign, and span 0.89 eV (32% of ωB97M-V's).", "of_which_eV": {"zero-point": -0.15, "spin–orbit": -0.04}}, {"dissociative ionisation": "e⁻ + NiI(NH2) → NiI⁺ + NH2 + 2 e⁻", "eV": {"ωB97M-V": 11.38, "PBE0-D3(BJ)": 11.34, "r²SCAN-D4": 11.34, "B2GP-PLYP-D3(BJ)": 11.6, "CCSD(T)": 11.6}, "agreement": "They agree on its sign, and span 0.26 eV (2% of ωB97M-V's).", "of_which_eV": {"zero-point": -0.15, "spin–orbit": -0.2}, "dissociation_energy_of_NiI(NH2)⁺_into_these_in_ωB97M-V_eV": 2.38}, {"dissociative ionisation": "e⁻ + NiI(NH2) → NiI + NH2⁺ + 2 e⁻", "eV": {"ωB97M-V": 13.9, "PBE0-D3(BJ)": 14.0, "r²SCAN-D4": 14.3, "B2GP-PLYP-D3(BJ)": 13.41, "CCSD(T)": 14.07}, "agreement": "They agree on its sign, and span 0.89 eV (6% of ωB97M-V's).", "of_which_eV": {"zero-point": -0.21, "spin–orbit": -0.04}, "dissociation_energy_of_NiI(NH2)⁺_into_these_in_ωB97M-V_eV": 4.9}, {"dissociative attachment": "e⁻ + NiI(NH2) → NiI⁻ + NH2", "eV": {"ωB97M-V": 1.43, "PBE0-D3(BJ)": 1.46, "r²SCAN-D4": 1.57, "B2GP-PLYP-D3(BJ)": 1.83, "CCSD(T)": 1.58}, "agreement": "They agree on its sign, and span 0.40 eV (28% of ωB97M-V's).", "of_which_eV": {"zero-point": -0.15, "spin–orbit": 0.0}, "dissociation_energy_of_NiI(NH2)⁻_into_these_in_ωB97M-V_eV": 3.66}, {"dissociative attachment": "e⁻ + NiI(NH2) → NiI + NH2⁻", "eV": {"ωB97M-V": 2.12, "PBE0-D3(BJ)": 2.36, "r²SCAN-D4": 2.69, "B2GP-PLYP-D3(BJ)": 1.68, "CCSD(T)": 2.22}, "agreement": "They agree on its sign, and span 1.01 eV (48% of ωB97M-V's).", "of_which_eV": {"zero-point": -0.16, "spin–orbit": -0.04}, "dissociation_energy_of_NiI(NH2)⁻_into_these_in_ωB97M-V_eV": 4.34}, {"ion pair": "e⁻ + NiI(NH2) → NiI⁺ + NH2⁻ + e⁻", "eV": {"ωB97M-V": 10.71, "PBE0-D3(BJ)": 10.8, "r²SCAN-D4": 10.8, "B2GP-PLYP-D3(BJ)": 10.96, "CCSD(T)": 10.88}, "agreement": "They agree on its sign, and span 0.25 eV (2% of ωB97M-V's).", "of_which_eV": {"zero-point": -0.16, "spin–orbit": -0.2}}]}], "notes": ["In ωB97M-V the lowest dissociative ionisation here is e⁻ + NiI(NH2) → Ni(NH2)⁺ + I + 2 e⁻, at 10.48 eV. It's the lowest in the other methods too.", "In ωB97M-V the lowest dissociative attachment here is e⁻ + NiI(NH2) → Ni(NH2) + I⁻, at -0.02 eV. It's the lowest in the other methods too."]}, "structures": [{"species": "NiI(NH2)", "spin": "triplet", "⟨S²⟩_in_ωB97M-V": 2.01, "spins_relaxed": ["singlet", "triplet"], "electronic_energies_of_other_low_spins_over_this_one_eV": {"singlet": {"ωB97M-V": 0.52, "PBE0-D3(BJ)": 0.48, "r²SCAN-D4": 0.46, "B2GP-PLYP-D3(BJ)": 0.63, "note": "This is a mixture of spins (⟨S²⟩ is 0.92 in ωB97M-V), so the pure singlet's gap may differ much. It's probably about twice as large."}}, "in_ωB97X-D3(BJ)": {"parts": [{"part": "Ni", "count": 1, "Hirshfeld_charge_e": 0.35, "Hirshfeld_spin": 1.6}, {"part": "I", "count": 1, "distances_Å": {"Ni–I": 2.422}, "Hirshfeld_charge_e": -0.27, "Hirshfeld_spin": 0.06}, {"part": "NH2", "count": 1, "distances_Å": {"Ni–N": 1.778}, "Hirshfeld_charge_e": -0.09, "Hirshfeld_spin": 0.34}], "angles_degrees": {"I–Ni–N": [180]}, "zero_point_energy_eV": 0.685, "harmonic_wavenumbers_cm⁻¹": "76 89 255 508 606 709 1583 3568 3657", "atoms_Å": "Ni 0.000 0.000 0.000; I 2.296 -0.391 -0.667; N -1.683 0.290 0.494; H -2.503 -0.008 -0.017; H -1.973 0.778 1.331"}}, {"species": "NiI(NH2)⁺", "spin": "doublet", "⟨S²⟩_in_ωB97M-V": 0.76, "spins_relaxed": ["doublet", "quartet", "sextet"], "electronic_energies_of_other_low_spins_over_this_one_eV": {"quartet": {"ωB97M-V": 0.25, "PBE0-D3(BJ)": 0.03, "r²SCAN-D4": -0.55, "B2GP-PLYP-D3(BJ)": 0.8}}, "starts_relaxed": {"by the learned potential": 54, "by DFT": 12}, "in_ωB97X-D3(BJ)": {"parts": [{"part": "Ni", "count": 1, "Hirshfeld_charge_e": 0.45, "Hirshfeld_spin": 0.93}, {"part": "I", "count": 1, "distances_Å": {"Ni–I": 2.651}, "Hirshfeld_charge_e": 0.36, "Hirshfeld_spin": 0.04}, {"part": "NH2", "count": 1, "distances_Å": {"Ni–N": 1.964}, "Hirshfeld_charge_e": 0.19, "Hirshfeld_spin": 0.04}], "angles_degrees": {"I–Ni–N": [51]}, "zero_point_energy_eV": 0.769, "harmonic_wavenumbers_cm⁻¹": "113 398 580 597 1003 1004 1596 3514 3596", "atoms_Å": "Ni 0.000 0.000 0.000; I 0.794 -2.249 1.158; N -0.989 -1.184 1.215; H -1.740 -1.781 0.881; H -1.187 -0.920 2.176"}}, {"species": "NiI(NH2)⁻", "spin": "doublet", "⟨S²⟩_in_ωB97M-V": 0.76, "spins_relaxed": ["doublet", "quartet"], "starts_relaxed": {"by the learned potential": 22, "by DFT": 6}, "in_ωB97X-D3(BJ)": {"parts": [{"part": "Ni", "count": 1, "Hirshfeld_charge_e": -0.13, "Hirshfeld_spin": 0.91}, {"part": "I", "count": 1, "distances_Å": {"Ni–I": 2.475}, "Hirshfeld_charge_e": -0.49, "Hirshfeld_spin": 0.02}, {"part": "NH2", "count": 1, "distances_Å": {"Ni–N": 1.831}, "Hirshfeld_charge_e": -0.37, "Hirshfeld_spin": 0.06}], "angles_degrees": {"I–Ni–N": [180]}, "zero_point_energy_eV": 0.649, "harmonic_wavenumbers_cm⁻¹": "89 116 152 206 572 592 1548 3560 3641", "atoms_Å": "Ni 0.000 0.000 0.000; I 2.319 -0.352 -0.789; N -1.716 0.261 0.582; H -2.551 -0.090 0.133; H -1.989 0.795 1.396"}}], "notes_on_the_results": {"doubts": ["The spin–orbit shift, which is only rough for a transition metal's ions, is 0.49 eV for e⁻ + NiI(NH2) → Ni(NH2) + I⁺ + 2 e⁻.", "The methods disagree on the spin of NiI(NH2)⁺: the quartet is lower in r²SCAN-D4, by up to 0.55 eV. The relaxed NiI(NH2)⁺ is taken as the doublet in every method.", "In the reference determinant of CCSD(T), Ni(NH2) is a mixture of spins (⟨S²⟩ is 1.24, against 0.75 for a pure doublet), which makes CCSD(T) and B2GP-PLYP-D3(BJ) less sure.", "In B2GP-PLYP-D3(BJ), Ni(NH2) slid away from the electronic state that it started in.", "The methods disagree on the spin of Ni(NH2)⁻: the singlet is lower in B2GP-PLYP-D3(BJ), by up to 0.45 eV. The relaxed Ni(NH2)⁻ is taken as the triplet in every method.", "In CCSD(T), Ni(NH2)⁻ slid away from the electronic state that it started in.", "The methods disagree on the spin of NiI⁺: the singlet is lower in B2GP-PLYP-D3(BJ), by up to 0.43 eV. The relaxed NiI⁺ is taken as the triplet in every method.", "In B2GP-PLYP-D3(BJ), NiI⁺ slid away from the electronic state that it started in.", "The methods disagree on the spin of NiI⁻: the singlet is lower in B2GP-PLYP-D3(BJ), by up to 0.68 eV. The relaxed NiI⁻ is taken as the triplet in every method.", "In B2GP-PLYP-D3(BJ), NiI⁻ slid away from the electronic state that it started in.", "In r²SCAN-D4, NiI(NH2)⁺ at the neutral's structure slid away from the electronic state that it started in.", "In r²SCAN-D4 the adiabatic ionisation energy is above the vertical one, by up to 0.60 eV in electronic energy, which a method's own lowest structures and states couldn't give. These are single points on ωB97X-D3(BJ)'s, so at least one of the two values is poor there."]}, "run_times": ["ωB97X-D3(BJ) relaxations of a neutral species, with its vibrations, and its single points in four functionals and with spin–orbit coupling, and its ions at that structure, its Hartree–Fock orbitals and its dipole in small fields, in PySCF, 5 runs (1 to 5 atoms): 36 to 1,010 s each on 4 vCPUs (AMD EPYC, Intel Xeon).", "CCSD(T) in a quadruple-zeta basis, in PySCF, 12 runs (2 to 5 atoms): 111 to 574 s each on 8 vCPUs (AMD EPYC, Intel Xeon).", "search over the ions' shapes, conformers and spins, with the learned potential OrbMol-v2, 3 runs (3 to 5 atoms): 14 to 35 s each on 4 vCPUs (AMD EPYC, Intel Xeon).", "ωB97X-D3(BJ) relaxations of a cation, with its vibrations, and its single points in four functionals and with spin–orbit coupling, in PySCF, 5 runs (1 to 5 atoms): 22 to 1,283 s each on 4 vCPUs (AMD EPYC, Intel Xeon).", "ωB97X-D3(BJ) relaxations of an anion, with its vibrations, and its single points in four functionals and with spin–orbit coupling, in PySCF, 5 runs (1 to 5 atoms): 26 to 1,016 s each on 4 vCPUs (AMD EPYC, Intel Xeon).", "search over shapes, conformers and spins, with the learned potential OrbMol-v2 (4 atoms): 13 s on 4 vCPUs (Intel Xeon).", "CCSD(T) in a quadruple-zeta basis, in PySCF, 6 runs (1 to 3 atoms): 9 to 45 s each on 4 vCPUs (AMD EPYC)."]}